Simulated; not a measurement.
{"property": "adsorption energy", "adsorbate": "iPrOH", "adsorbate_name": "isopropanol", "adsorbate_formula": "C3H8O", "surface": "a free monolayer of MoS₂", "series": ["Adsorption of water and the alcohols, ROH, on a free monolayer of MoS₂, changing the group R", "Adsorption of iPrOH on layered materials, changing the material"], "definition": "The energy of the slab with one adsorbate, less those of the relaxed clean slab and the free adsorbate, so that a negative one means binding. It has no zero-point, thermal or spin–orbit term.", "method": "Plane-wave PAW DFT, with a dipole correction and Gaussian smearing of 0.01 eV, extrapolated to none. r²SCAN+rVV10 relaxed the slabs at a cutoff of 570 eV with a shifted 2×2 mesh. rev-vdW-DF2, RPBE-D3, HSE06-D3 and ωB97M-V are self-consistent single points on those structures, at 510 eV (570 for ωB97M-V). D3 is the dftd3 library's, with zero damping for RPBE and Becke–Johnson damping for HSE06. The free adsorbate is in a box, at Γ, relaxed from a conformer that the learned potential OrbMol chose. The DFT code's cutoffs are the middle of a smooth edge, and its single points have its search for lower electronic states. The slab's runs have no spin, and that with the adsorbate was tested for a magnetic state.", "slab": "The sheet has the bulk crystal's lattice, and one atom is held so that it can't drift. Its cell has 32 S and 16 Mo, and one adsorbate on one side, which is 0.72 per nm².", "search": "The learned potential PET-MAD with D3 and another learned potential proposed poses from 240 starts and 48 further moves. DFT took a few steps in 10 trials, and went on to relax 4. The search was for the whole molecule, and didn't look for its reactions, whose products may lie much lower. Starts were put in contact, so a barrier may lie between the gas and a structure here.", "known_errors": "Against 9 measured energies of hydrocarbons, N₂ and CO on graphite or graphene, r²SCAN+rVV10 passed our check. It missed them by 0.01 eV on average (3% of their mean), and changes between like cases by 0.02 eV (7%). The other methods' errors in the energies were 6% in rev-vdW-DF2 and 6% in RPBE-D3. No other layered crystal was checked, so this case counts as unchecked. In 76 adsorptions of molecules on silicon and, less often, its oxide and nitride, mostly weak ones, the mean differences from our values corrected to CCSD(T) were 8% (0.05 eV) for r²SCAN+rVV10, 10% for rev-vdW-DF2, 12% for ωB97M-V, 15% for RPBE-D3 and 17% for HSE06-D3. In 70 random cases, two searches that were at least as thorough as this one differed by over 0.05 eV in five (by up to 1.2 eV, or about 50%), and in a sixth only one of them found a minimum with the molecule whole. So a lower structure is missed in a few per cent or more. In 25 cases, 1.3 to 2 times the area moved the energy by 0.02 eV on average (1%), and 0.19 at most. In 27 cases on nine crystalline faces, a slab half as thick again moved it by 0.01 eV on average (1%) and 0.08 at most, but on rutile TiO₂(110) the thickness moved it by up to 0.3 eV (12%).", "adsorption_energy_eV": {"r²SCAN+rVV10": -0.33, "rev-vdW-DF2": -0.32, "RPBE-D3": -0.35, "HSE06-D3": -0.41, "ωB97M-V": -0.38}, "agreement": "The 5 functionals agree on the sign. They span 0.09 eV, or 27% of r²SCAN+rVV10's value.", "in_r²SCAN+rVV10": {"geometry": {"about": "A bond here is a distance within 0.4 Å of the sum of two covalent radii, or 0.3 Å with H.", "binding": "No atom of it is within bonding distance of the surface, and it has no ordinary hydrogen bond.", "pair_that_comes_nearest_to_a_bond_ang": {"adsorbate H to surface S": 2.81}, "height_of_its_lowest_O_over_the_outermost_S_ang": 2.82, "largest_move_in_the_slab_but_for_H_ang": {"S": 0.01}, "shortest_distance_to_its_periodic_images_ang": 8.44}, "parts_of_the_energy_eV": {"straining_the_slab": 0.0, "straining_the_adsorbate": 0.0, "joining_the_two_in_those_shapes": -0.33}, "rVV10's_term_within_the_whole_eV": -0.23, "bader_charges_e": {"net_on_the_adsorbate's_atoms": 0.0}, "dipole_of_the_free_adsorbate_debye": 1.6, "shift_of_the_vacuum_level_on_adsorption_eV": -0.05, "other_relaxed_structures": [{"binding": "No atom of it is within bonding distance of the surface. It donates 1 hydrogen bond.", "energy_from_the_same_zero_eV": -0.32}], "structure": {"about": "In Å, from the slab's nearest atom, with z along the outward normal.", "cell_ang": [[12.693, 0.0, 0.0], [-6.346, 10.992, 0.0], [0.0, 0.0, 24.0]], "adsorbate": ["C -2.50 -0.23 3.76", "C -2.06 1.07 3.13", "C -1.16 1.89 4.03", "O -3.26 1.79 2.82", "H -3.03 -0.04 4.70", "H -3.16 -0.78 3.09", "H -1.63 -0.86 3.98", "H -1.52 0.85 2.20", "H -0.88 2.83 3.55", "H -1.67 2.13 4.97", "H -0.24 1.35 4.26", "H -3.01 2.66 2.49"], "nearest_atoms_of_the_slab": ["S 0.00 0.00 0.00", "S -1.59 2.75 0.00", "S -3.18 0.00 0.00", "S -4.77 2.75 0.00", "Mo -1.59 0.92 -1.55", "S -3.18 5.50 0.00", "S -1.59 -2.74 0.00", "S -4.76 -2.74 0.00", "Mo -3.18 3.67 -1.55", "S 1.58 2.75 0.00"]}}, "orbital_levels_from_the_vacuum_eV": {"about": "A thin slab's edges differ from a thick crystal's, and may be those of either face. An empty level within 1.2 eV of the vacuum is left out.", "r²SCAN+rVV10": {"clean_slab_over_the_whole_zone": {"highest_filled": -6.16, "lowest_empty": -4.4}, "free_adsorbate": {"highest_filled": -6.49}, "clean_slab_on_the_mesh": {"highest_filled": -6.19, "lowest_empty": -4.34}, "with_the_adsorbate_on_the_mesh": {"highest_filled": -6.13, "lowest_empty": -4.29, "shares_of_those_on_the_adsorbate": [0.01, 0.0]}}, "HSE06": {"clean_slab_over_the_whole_zone": {"highest_filled": -6.38, "lowest_empty": -4.23}, "free_adsorbate": {"highest_filled": -7.42}, "clean_slab_on_the_mesh": {"highest_filled": -6.44, "lowest_empty": -4.16}, "with_the_adsorbate_on_the_mesh": {"highest_filled": -6.41, "lowest_empty": -4.14, "shares_of_those_on_the_adsorbate": [0.0, 0.0]}}}, "runs_below": "They are those on the slab with its adsorbate, and any that ran out of memory. The references' had like inputs, and are left out with their warnings. The first steps were stopped after six on purpose, which the DFT code can call a failure.", "run_times": ["relaxations with a learned potential, and not DFT (60 atoms): 20 s on one shared H100.", "search for poses with the learned potential PET-MAD-S 1.6.0 and D3 (60 atoms): 792 s on 16 vCPUs (AMD EPYC).", "r²SCAN+rVV10 first steps from several poses in the DFT code, 3 runs (60 atoms): 337 to 685 s each on 8 vCPUs (AMD EPYC).", "r²SCAN+rVV10 relaxation, 4 runs (60 atoms): 40 to 674 s each on 8 vCPUs (AMD EPYC).", "r²SCAN+rVV10 single point, 3 runs (60 atoms): 625 to 722 s each on 8 vCPUs (AMD EPYC).", "rev-vdW-DF2 and RPBE single points (60 atoms): 56 s on 8 vCPUs (AMD EPYC).", "HSE06 single point (60 atoms): 18 s on one H200.", "ωB97M-V single point (60 atoms): 42 s on one H100."]}